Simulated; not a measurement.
{"formula": "C4H4N2", "space_group": "P2_1/c", "property": "effective masses", "method": {"name": "r²SCAN+rVV10 without spin–orbit coupling or phonons, as the bare bands' conductivity masses, averaged over each edge's carriers at 300 K", "program": "The DFT code and BoltzTraP2 26.3.1", "known_error": "We have no test on crystals of molecules or on bands as narrow as its electrons', whose masses depend strongly on the functional, and whose real carriers often hop as small polarons."}, "notes": ["A carrier's mass is the harmonic mean over directions.", "The distance to the next band is the least at one k-point, among the states within 0.1 eV of the edge.", "Coordinates of k are in the reciprocal axes of the conventional cell.", "The remaining notes are on the crystal's structure and ground state.", "In a crystal of molecules, the gap in r²SCAN+rVV10 was typically 35 to 45% narrower than by G₀W₀ in our tests."], "structure": {"cell": {"a": 10.927, "b": 3.572, "c": 10.92, "beta": 117.02}, "sites": [["C", "4e", 0.0509, 0.1176, 0.1296], ["C", "4e", 0.1285, 0.1257, 0.0581], ["C", "4e", 0.3705, 0.6193, 0.9412], ["C", "4e", 0.4508, 0.6291, 0.0831], ["H", "4e", 0.0926, 0.2169, 0.2351], ["H", "4e", 0.2337, 0.2264, 0.1078], ["H", "4e", 0.2652, 0.7205, 0.8954], ["H", "4e", 0.4102, 0.7366, 0.1506], ["N", "4e", 0.0783, 0.4918, 0.4283], ["N", "4e", 0.4192, 0.4899, 0.8573]], "relaxed_in": "r²SCAN+rVV10", "starting_structure": "a measured one from the Crystallography Open Database"}, "values": {"electron_mass_mₑ": 6.1, "electron_masses_by_direction_mₑ": {"along b": 2.6, "along [101]": 17, "along [10−1]": 22}, "electron_density_of_states_mass_mₑ": 7.9, "effective_density_of_conduction_states_at_300_K_per_cm3": 5.6e+20, "conduction_bottom_at": "zone-boundary point k = (0.5, 0.5, −0.5)", "distance_to_the_next_conduction_band_eV": 0.0, "hole_mass_mₑ": 1.5, "hole_masses_by_direction_mₑ": {"along c": 0.78, "normal to the bc plane": 1.9, "along b": 5.8}, "hole_density_of_states_mass_mₑ": 2.0, "effective_density_of_valence_states_at_300_K_per_cm3": 6.9e+19, "valence_top_at": "Γ", "distance_to_the_next_valence_band_eV": 0.19}, "ground_state": {"method": "r²SCAN+rVV10", "program": "dft", "energy_above_hull_meV_per_atom": 266, "magnetic_order": "none"}, "notes_on_the_results": {"notes": ["Two bands meet at the conduction bottom, to within 5 meV.", "The remaining notes are on the crystal's structure and ground state.", "Its volume ends 10% smaller and its cell's b ends 6% shorter than in the measured structure from which it began. The calculation leaves out thermal and zero-point expansion.", "Another structure of this formula, a measured one (COD 4516344) in space group Pna2_1, made of separate C₄H₄N₂ molecules whose atoms are bonded differently, lies 20 meV per atom below the crystal."]}, "run_times": {"this_property": ["r²SCAN+rVV10 single point with band energies, 6 runs (40 atoms, 32 k-points): from 7 s (bands at 46 k-points) to 21 s (bands at 262 k-points) on 16 vCPUs (AMD EPYC), summing to 89 s.", "BoltzTraP2, band interpolation and Boltzmann transport (40 atoms, 7 bands, 560 irreducible k-points): 6 s on 4 vCPUs (AMD EPYC).", "Together these used 24 vCPU-minutes."]}}